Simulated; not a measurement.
{"formula": "CaMnPH", "space_group": "P4/nmm", "property": "band gap and magnetic moments under pressure", "method": {"name": "r²SCAN, from cells of slightly less and more volume with the shape and atoms relaxed, at 0 K", "program": "dft", "known_error": "In our tests of r²SCAN on nine mostly stiff crystals without moments, the gap's dE/d ln V was on average 1.0 eV from the measured one and its dE/dP 7 meV per GPa, though a soft crystal's error per GPa can be many times that, and those tests say nothing of a magnet's slopes."}, "notes": ["The remaining notes are on the crystal's structure and ground state.", "r²SCAN can choose the wrong magnetic order, or give one to a crystal that really has none."], "caution": "Some of these results are doubtful; see the notes after them.", "values": {"gap_slope_with_pressure_meV_per_GPa": -52.5, "gap_slope_with_log_volume_eV": 2.77, "least_direct_gap_slope_with_log_volume_eV": null, "log_moment_slope_with_log_volume": 0.42, "hydrostatic_bulk_modulus_GPa": 52.7}, "structure": {"origin_choice": 2, "cell": {"a": 3.91, "c": 8.259}, "sites": [["Ca", "2c", 0.25, 0.25, 0.3529], ["Mn", "2a", 0.75, 0.25, 0], ["P", "2c", 0.25, 0.25, 0.8276], ["H", "2b", 0.75, 0.25, 0.5]], "relaxed_in": "r²SCAN", "starting_structure": "a calculated one, made by putting other elements into a structure from the Materials Project or the Crystallography Open Database and relaxing it with the learned potential PET-OMat"}, "ground_state": {"method": "r²SCAN", "program": "dft", "energy_above_hull_meV_per_atom": 0, "band_gap_eV": 0.56, "magnetic_order": "antiferromagnetic"}, "notes_on_the_results": {"notes": ["With 2% less and more volume (steps of 0.02 in ln V), and the shape and atoms relaxed, in the same magnetic order, the pressure changes by +1.09 and −1.02 GPa, which is a bulk modulus of 52.7 GPa. Each 1% of volume changes a by 0.23% and c by 0.54%.", "The r²SCAN gap changes by −56 meV when squeezed and by +55 meV when stretched, so dE/d ln V is 2.77 eV and dE/dP is −52.5 meV per GPa.", "The least direct gap changes by −82 meV when squeezed and by +56 meV when stretched. Those make no single slope. The squeezed side alone gives a dE/d ln V of 4.10 eV and the stretched side 2.82, and neither counts as a result.", "The integral of the spin density's size, which is 1.02 μB per atom, changes by −0.86% when squeezed and by +0.82% when stretched, so d ln m/d ln V is 0.42.", "The remaining notes are on the crystal's structure and ground state.", "Without a U, the gap in r²SCAN of a compound with moments on an open d shell can be several times too narrow."]}, "run_times": {"this_property": ["r²SCAN relaxation in a fixed cell, 5 runs (8 atoms, 294 k-points, spin-polarised): from 7 s (1 step) to 19 s (4 steps) on 16 vCPUs (Intel Xeon), summing to 62 s.", "r²SCAN single point with band energies, 3 runs (8 atoms, 294 k-points, bands at 28 k-points, spin-polarised): 25 to 27 s each on 4 vCPUs (Intel Xeon), summing to 78 s.", "Together these used 22 vCPU-minutes."]}}